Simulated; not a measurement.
{"formula": "Ba6PdAg", "space_group": "P-31c", "property": "magnetic moments under pressure", "method": {"name": "r²SCAN, from cells of slightly less and more volume with the shape and atoms relaxed, at 0 K", "program": "dft", "known_error": "In our tests of r²SCAN on three strongly magnetic metals, the net moment's fall with pressure was within 12% of the measured one in two of them, but three times too small in YFe₂, and in 29 crystals whose d ln m/d ln V was 1 or more, another meta-GGA found no magnetic order in half, and typically differed by a factor of two in the rest."}, "notes": ["The remaining notes are on the crystal's structure and ground state.", "r²SCAN can give a metal moments that are too large, or that the real one lacks, and can choose the wrong order."], "caution": "Some of these results are doubtful; see the notes after them.", "structure": {"cell": {"a": 8.02, "c": 15.393}, "sites": [["Ba", "12i", 0.0002, 0.3228, 0.6209], ["Pd", "2b", 0, 0, 0], ["Ag", "2c", "1/3", "2/3", 0.25]], "relaxed_in": "r²SCAN", "starting_structure": "a calculated one from the Alexandria database"}, "values": {"log_moment_slope_with_log_volume": 0.04, "hydrostatic_bulk_modulus_GPa": 12.2}, "ground_state": {"method": "r²SCAN", "program": "dft", "energy_above_hull_meV_per_atom": 14, "magnetic_order": "ferromagnetic", "kind_of_order_is_decided_in_this_method": false}, "notes_on_the_results": {"notes": ["With 2% less and more volume (steps of 0.02 in ln V), and the shape and atoms relaxed, in the same magnetic order, the pressure changes by +0.25 and −0.23 GPa, which is a bulk modulus of 12.2 GPa. Each 1% of volume changes a by 0.35% and c by 0.30%.", "The integral of the spin density's size, which is 0.30 μB per atom, changes by −0.29% when squeezed and by −0.14% when stretched, so d ln m/d ln V is 0.04. The net moment changes by +0.028 and −0.028 μB per formula unit.", "Its elastic constants didn't settle whether the structure is mechanically stable, and these results are for it with its symmetry kept.", "The remaining notes are on the crystal's structure and ground state.", "The magnetic order is undecided, since no order with opposed spins was tried."]}, "run_times": {"this_property": ["r²SCAN relaxation in a fixed cell, 5 runs (16 atoms, 144 k-points, spin-polarised): from 83 s (1 step) to 2.3 min (2 steps) on 16 vCPUs (AMD EPYC), summing to 9.7 min."]}}